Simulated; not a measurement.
{"formula": "Sr3SbO6", "space_group": "R-3", "property": "magnetic ground state among collinear orders", "method": {"name": "r²SCAN", "program": "dft", "known_error": "On oxides and halides that come out as metals without a U in our tests, it told rightly whether a magnet has a net moment or is an antiferromagnet in 25 of 44, and gave moments to 32 of 38 that have no magnetic order. Its competing phases and elements may have used any of our builds. Put on one zero, their energies agreed within 0.13 meV per atom in nine of ten, but about one magnetic run in fifty ended in another state."}, "notes": ["The moments are spins alone, and a site's is that within a sphere whose radius is about 0.4 of its atom's shortest bond.", "A label such as O1 counts that element's sites, in the structure's order.", "The values with spin–orbit coupling rest on a further run, with no atom moved and the spins started along c. All the others leave it out.", "r²SCAN can give a metal moments that are too large, or that the real one lacks, and can choose the wrong order."], "caution": "Some of these results are doubtful; see the notes after them.", "structure": {"cell": {"a": 9.959, "c": 11.595}, "sites": [["Sr", "18f", 0.0371, 0.2683, 0.2079], ["Sb", "3a", 0, 0, 0], ["Sb", "3b", 0, 0, 0.5], ["O", "18f", 0.0251, 0.1725, 0.8978], ["O", "18f", 0.0275, 0.1815, 0.4072]], "relaxed_in": "r²SCAN", "starting_structure": "a calculated one from the Open Quantum Materials Database"}, "values": {"magnetic_order": "ferromagnetic", "kind_of_order_is_decided_in_this_method": true, "net_moment_μB_per_formula_unit": 1.0, "magnetisation_T": 0.07, "site_moments_μB": {"O1": 0.14, "O2": 0.18}, "spin_polarisation_at_fermi_level_percent": -100, "whole_band_gap_of_the_insulating_spin_eV": 4.22, "with_spin_orbit": {"sizes_of_spin_moments_μB": {"O": 0.16}, "net_spin_moment_μB_per_formula_unit": 1.0}, "without_it_on_the_same_k_points": {"sizes_of_spin_moments_μB": {"O": 0.16}, "net_spin_moment_μB_per_formula_unit": 1.0}, "list_of_orders": [{"order": "parallel spins", "energy_meV_per_magnetic_atom": 0}, {"order": "spins opposed in 2/3 of the O2–O2 pairs at 3.37 Å (0.2 μB on only 2/3 of the O)", "energy_meV_per_magnetic_atom": 5.8}, {"order": "spins opposed in 1/3 of the O2–O2 pairs at 3.37 Å", "energy_meV_per_magnetic_atom": 6.3}, {"order": "spins opposed in all of the O2–O2 pairs at 3.37 Å", "energy_meV_per_magnetic_atom": 8.7}]}, "ground_state": {"method": "r²SCAN", "program": "dft", "energy_above_hull_meV_per_atom": 84}, "notes_on_the_results": {"notes": ["By their coarse meshes of k-points, the list's energies can be several meV off.", "The polarisation is averaged over about 0.1 eV, and is negative since it favours the minority spin.", "This is the lowest state found from 11 collinear starts. The list's distances and energies, per O, are from rougher runs with fewer k-points, on the structure relaxed from parallel spins. With the two compared states relaxed and with the full k-points, the best other state lies 5.5 meV per O higher. The list leaves out the state without moments, which lies at +12.7.", "It is a half-metal, with its gap in the majority spin. The crystal's carriers and moments are those of holes in its anions' p bands. A functional without exact exchange spreads such holes too far, and so can a hybrid on the same symmetric structure. A real crystal would probably trap them, on single anions or in bonds between two, and not be a magnetic metal."]}}